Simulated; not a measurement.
{"formula": "Ga2S3", "space_group": "Imm2", "property": "point defect", "of": {"defect": "F on S's site", "site": ["S", "2a", 0, 0, 0.2434]}, "method": {"name": "HSE06 supercell at one k-point, with the atoms held where r²SCAN left them after a search in PBEsol, and corrected for its size", "program": "VASP 6.6.1, with our DFT code for the band gap and the permittivities, and pydefect 0.10.1 for the correction"}, "notes": ["VASP then ran HSE06 on six of the defect's structures and on the perfect cell, with the atoms held. Those are the states that were stable in r²SCAN or might become so, and the hybrid hasn't tested any other charge. The valence-band top is the perfect cell's highest level, moved by r²SCAN's step from its k-point to the true top, and the gap of 2.6 eV is HSE06's by our DFT code.", "The remaining notes are on the crystal's structure and ground state.", "The gap in r²SCAN is typically 20 to 30% too narrow, by our tests."], "caution": "Some of these results are doubtful; see the notes after them.", "structure": {"cell": {"a": 3.677, "b": 11.139, "c": 5.365}, "sites": [["Ga", "4d", 0, 0.1592, 0], ["S", "2a", 0, 0, 0.2434], ["S", "4d", 0, 0.3337, 0.236]], "relaxed_in": "r²SCAN", "starting_structure": "a calculated one from the Alexandria database"}, "values": {"host_band_gap_eV": 2.58, "stable_charges": [1, -1, -3], "transition_levels": [{"charges": "+1/-1", "above_valence_band_eV": 1.67, "below_conduction_band_eV": 0.92}, {"charges": "-1/-3", "above_valence_band_eV": 2.56, "below_conduction_band_eV": 0.02}]}, "ground_state": {"method": "r²SCAN", "program": "our DFT code", "energy_above_hull_meV_per_atom": 0, "magnetic_order": "none"}, "notes_on_the_results": {"notes": ["Charges from +1 to −3 were calculated, in a supercell of 50 atoms whose images lie 11.1 Å apart. There, at one mean-value k-point, away from Γ, VASP relaxed 19 defect structures with PBEsol, and then, with r²SCAN, the best at each charge that the defect held. A relaxation stops, often at its first step in the second functional, once it is predicted to gain under 4 meV more in the first or 8 meV in the second, and that gain is counted. One that runs out of steps may have up to 50 meV left. The size correction (after Kumagai and Oba) uses a static permittivity of 7.8 to 11.1 by axis. Of two sites it is on the one that is lowest at a charge of +1, by 1.12 eV in PBEsol. Its other charges were started only there, and on another site its levels may differ.", "As the Fermi level rises through the gap, the defect's charge goes from +1 to −1, then −3. (+1/−1) lies 1.67 eV above the valence-band top and 0.92 eV below the conduction-band bottom. It takes more than one electron at once (negative U), and there the charge 0 lies 0.28 eV higher. (−1/−3) lies 2.56 eV above the valence-band top and 0.02 eV below the conduction-band bottom. It takes more than one electron at once (negative U), and there the charge −2 lies 0.16 eV higher.", "Counting from the valence-band top, the study from r²SCAN's energies, in the same gap, has (+1/0) at 1.58 eV; (0/−1) at 1.58 eV; (−1/−3) at 2.51 eV. That study's energy at a charge of 0 isn't plain r²SCAN's, whose self-interaction tends to spread a carrier. The trapped electron's energy is taken from its orbital, as calculated in the same structure without that carrier.", "At a charge of +1, it has 2 Ga at 1.94 Å, where S had 2 Ga at 2.20 Å, and lies 0.9 Å off the site. At a charge of −1, it has 1 Ga at 1.84 Å, where S had 2 Ga at 2.20 Å (of which 1 Ga is now 2.90 Å away), and lies 1.1 Å off the site. At a charge of −3, it has 2 Ga at 2.05 to 2.18 Å, where S had 2 Ga at 2.20 Å (of which 1 Ga is now 3.57 Å away), and lies 2.2 Å off the site, and one Ga atom has moved 1.7 Å towards the defect's site.", "With self-interaction taken out, the study in r²SCAN traps an electron 1.00 eV from the conduction-band bottom, at a charge of 0. Methods can differ by half an eV or more on such a carrier, even on one structure.", "That near the conduction-band bottom, and at so high a charge, (−1/−3) may not lie in the gap at all, given the error of the correction for the cell's size.", "At a charge of −3 it has moved so far that it is really an interstitial beside a vacancy. Only the nearest neighbours are listed, so longer bonds may be left out.", "HSE06 often makes so wide a gap too narrow, by a few tenths of an eV or, in the widest, by over 2 eV, so levels may lie further from one edge or both than is given, and one just inside the true gap may be missed.", "Another form of this crystal is 3 meV per atom lower, so this one may be unstable to a distortion that this supercell can't hold."], "on_the_method": {"known_error": "Twenty donors' levels were 0.13 eV from measured ones on average, but the eight deeper than 0.1 eV were 0.3 off and the worst 1.2."}}, "run_times": {"this_property": ["Our DFT code, r²SCAN single point (5 atoms, 72 k-points): 5 s on 4 vCPUs (AMD EPYC).", "Our DFT code, HSE06 single point with band energies (5 atoms, 72 k-points, bands at 2 k-points): 21 s on 16 vCPUs (AMD EPYC).", "Our DFT code, r²SCAN single point with band energies (5 atoms, 243 k-points, bands at 4 k-points): 7 s on 4 vCPUs (AMD EPYC).", "Our DFT code, r²SCAN DFPT Γ-point phonons, permittivity and Born charges with their ground state (5 atoms, 128 k-points, further k-points of its own for the field's response): 19 s on 16 vCPUs (AMD EPYC).", "pydefect, finite-size charge corrections, 27 runs: 2 to 3 s each on 4 vCPUs, summing to 63 s.", "Its runs, timed or not, include those on the perfect crystal, and the semilocal search for the defect's structures."]}}